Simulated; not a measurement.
{"formula": "K2BeSe2", "space_group": "Ibam", "property": "spin–orbit splittings at the band edges", "method": {"name": "r²SCAN with spin–orbit coupling", "program": "dft", "known_error": "In our tests on 11 semiconductors with no atom heavier than tellurium, r²SCAN's split-off energies were typically 5% under the measured ones (in Carrier and Wei, arXiv:cond-mat/0403409), while its gaps are usually too narrow, and its spin splittings have had only one test against measurement (Sakano et al., arXiv:1205.3005)."}, "notes": ["The bands, and so the gap, were made self-consistent with spin–orbit coupling, with no atom moved.", "The crystal has an inversion, which with time reversal keeps every level twofold, so no band's spins are split.", "Coordinates of k are in the reciprocal axes of the conventional cell.", "The remaining notes are on the crystal's structure and ground state.", "The gap in r²SCAN+rVV10 is typically 20 to 30% too narrow, by our tests."], "values": {"r²SCAN_gap_without_the_coupling_eV": 3.4, "r²SCAN_gap_with_the_coupling_eV": 3.39, "valence_top_at": "zone-boundary point k = (0, 1, 0)", "conduction_bottom_at": "Γ", "valence_spin_splitting_meV": 0, "valence_spin_splitting_coefficient_α_eV_Å": 0, "conduction_spin_splitting_meV": 0, "conduction_spin_splitting_coefficient_α_eV_Å": 0}, "structure": {"cell": {"a": 6.723, "b": 12.859, "c": 6.053}, "sites": [["K", "8j", 0.1708, 0.355, 0], ["Be", "4a", 0, 0, 0.25], ["Se", "8j", 0.1755, 0.0976, 0]], "relaxed_in": "r²SCAN+rVV10", "starting_structure": "a calculated one, made by putting other elements into a structure from the Materials Project or the Crystallography Open Database and relaxing it with the learned potential PET-OMat"}, "ground_state": {"method": "r²SCAN+rVV10", "program": "dft", "energy_above_hull_meV_per_atom": 0, "magnetic_order": "none"}, "notes_on_the_results": {"notes": ["Without the coupling, neither edge is a threefold level that lies clear of the other bands, so no split-off energy is given."]}, "run_times": {"this_property": ["r²SCAN single point, 2 runs (10 atoms): 8 s (32 k-points) and 16 s (147 k-points) on 4 vCPUs (Intel Xeon).", "r²SCAN single point with band energies, 2 runs (10 atoms, 32 k-points): 7 s (bands at 8 k-points) and 18 s (bands at 63 k-points) on 4 vCPUs (Intel Xeon).", "r²SCAN+SOC single point with band energies (10 atoms, 32 k-points, with a search for the band edges over many further k-points): 18 s on 16 vCPUs (Intel Xeon).", "Together these used 8.1 vCPU-minutes."]}}